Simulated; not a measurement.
{"formula": "Ca2CuRhN2", "space_group": "Pmmm", "property": "optical response and colour of a metal", "method": {"name": "r²SCAN", "program": "dft", "known_error": "In our tests on 21 metals, its reflectance near 633 nm missed the measured one by 4 percentage points in the median, but by 19 to 28 in copper, TiN and AuAl₂, and in an earlier test by 38 in VN."}, "notes": ["The spectrum is that of independent particles, without local fields or spin–orbit coupling. The free electrons' damping isn't calculated, but taken as 0.1 eV. The transitions between bands are smeared by 0.1 eV, and their lifetimes, which would smooth peaks and dips, are left out.", "The lowest plasmon is taken as the first energy at which ε₁ rises through zero with an ε₂ under 2, or under 5 if that zero is sharp. The strongest peak of energy loss can lie far higher. Over 8 eV ε₁ often grazes zero, so the plasmon can be many eV wide, and another zero could have counted. Its energy hasn't been tested against measurement."], "caution": "Some of these results are doubtful; see the notes after them.", "values": {"unscreened_plasma_energy_of_free_electrons_eV": 4.05, "least_unscreened_plasma_energy_over_polarisations_eV": 0.61, "polarisation_of_plasmon_and_onset": "along b", "lowest_plasmon_eV": 11.95, "interband_onset_eV": null, "reflectance_percent": {"450 nm": 32, "550 nm": 39, "633 nm": 43, "650 nm": 43}, "permittivity_at_633_nm": {"ε1": 2.9, "ε2": 4.3}, "interband_ε2": {"0.5 eV": 12, "0.75 eV": 8.0, "1 eV": 10, "1.25 eV": 6.3, "1.5 eV": 4.3, "2 eV": 4.1, "3 eV": 7.5, "5 eV": 3.6}, "colour_CIELAB": {"L*": 69, "a*": 1, "b*": 8, "C*": 8}, "sunlight_absorbed_by_an_opaque_piece_percent": 55, "daylight_through_a_10_nm_film_percent": 52, "width_of_hyperbolic_range_eV": 1.78, "absorption_of_a_small_sphere_in_water_um2_per_um3": {"400 to 700 nm": 23, "700 to 1350 nm": 6.0}, "mean_interband_ε2_from_800_to_2500_nm": 7.8}, "structure": {"cell": {"a": 3.677, "b": 3.706, "c": 6.947}, "sites": [["Ca", "2q", 0, 0, 0.245], ["Cu", "1f", 0.5, 0.5, 0], ["Rh", "1h", 0.5, 0.5, 0.5], ["N", "1d", 0.5, 0, 0.5], ["N", "1e", 0, 0.5, 0]], "relaxed_in": "r²SCAN", "starting_structure": "a calculated one from the Open Quantum Materials Database"}, "ground_state": {"method": "r²SCAN", "program": "dft", "energy_above_hull_meV_per_atom": 15, "magnetic_order": "none"}, "notes_on_the_results": {"notes": ["A reflectance is a flat surface's at normal incidence, and the colour is that of its mirror reflection in daylight. They and ε are means over polarisations. The film is free-standing, and the sunlight is AM1.5G. The sphere is far smaller than the wavelength, and a value for a range is a mean over photon energy.", "The crystal is so anisotropic that the film is calculated from the whole tensor of ε, and not from its mean. The film's value is the daylight that passes through flat grains which are much wider than the wavelength, averaged over all their orientations, for unpolarised light that falls face on. A single crystal 10 nm thick would pass 40 to 62%, depending on its orientation. A film whose grains are far smaller than its thickness would pass 53%, by Bruggeman's effective medium. We haven't tested either model of the grains against a measured film, and grains of a size between them can give a value outside both.", "The free electrons' plasma energy is 4.05 eV (2.0 along a, 6.7 along b and 0.6 along c). The plasmon is given for light polarised along b, where the crystal conducts best. That polarisation's ε₁ first rises through zero at 2.75 eV, but with an ε₂ of 3.6 that is too damped to count as a plasmon. With such a loss a zero counts only if its width is under a fifth of its energy, and this one's width is 1.08 eV. The lowest zero that is sharp, or has little loss, is the plasmon at 11.95 eV.", "Up to 8 eV, the mean ε₂ of the transitions between bands has local peaks of 9.2 at 3.9 eV, 4.0 at 5.8 eV and 4.2 at 7.0 eV. For light polarised along b, the ε₂ of the transitions between bands is already over 1 at 0.3 eV, the lowest energy that is looked at, so no onset is given. A clear window, in which it stays under 1 just above the plasmon, is looked for only where the plasmon lies under 5 eV.", "At 633 nm, by axis, ε is 7.2 + 5.7i along a, −6.7 + 3.3i along b and 8.2 + 3.7i along c. Depending on the polarisation, it reflects 28% along a, 74% along b and 26% along c, a contrast of 48 points.", "Between 0.5 and 5 eV, a small sphere of it in water absorbs with its most prominent peak at 4.62 eV, where its cross-section for each volume is 81 μm² per μm³ and ε is −2.2 + 3.4i for the polarisation that absorbs most. The sphere's plasmon needs ε₁ near −3.5 and a small ε₂.", "From 0.49 eV to 2.27 eV the crystal is hyperbolic: ε₁ is negative for one polarisation and positive for another, and in both larger in size than ε₂. The loss matters least at 0.87 eV, where ε is 8.8 + 15i along a, −58 + 16i along b and 9.1 + 3.9i along c. Its lower end is set by the positive ε₁, and just beyond it ε is 4.5 + 4.8i along c. Its upper end is set by the negative ε₁, and just beyond it ε is −3.4 + 3.4i along b.", "Its free electrons move almost only along one direction. Such a metal often opens a gap by a Peierls distortion, which needs a larger cell or less symmetry than the relaxation allows."]}, "run_times": {"this_property": ["r²SCAN single point with independent-particle optics (6 atoms, 630 k-points, 315-point k-mesh for the optics, 79 bands, k·p interpolation between the k-points): 45 s on 4 vCPUs (AMD EPYC)."]}}